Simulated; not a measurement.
{"formula": "NaF", "space_group": "Fm-3m", "property": "sound speeds, the Debye temperature, and rough estimates of the thermal conductivity", "method": {"name": "Christoffel's equation for sound, starting from the crystal as relaxed in revPBE+D3", "program": "dft", "run_in": "revPBE+D3", "by_quantity": ["Debye temperature, longitudinal speed of sound, transverse speed of sound: revPBE+D3, from the elastic constants"], "in_general": "The elastic constants, from strained cells in the ground state's own method, give the speeds and the Debye temperature. Cahill's model gives the conductivity of a glass, and Slack's formula a rough one for the crystal, with no scattering calculated and the anharmonicity guessed from Poisson's ratio. In our test on 51 measured crystals, with r²SCAN's elastic constants, Slack's was typically off by a factor of 2.6, either way. The ground state's own program gives the stresses. Our own scripts fit the elastic constants to them, and apply the published formulas."}, "values": {"longitudinal_sound_speed_of_a_polycrystal_in_km/s": 5.65, "shear_sound_speed_of_a_polycrystal_in_km/s": 3.38, "Debye_mean_of_the_sound_speeds_in_km/s": 3.71, "highest_sound_speed_in_any_direction_in_km/s": 6.15, "lowest_sound_speed_in_any_direction_in_km/s": 3.02, "acoustic_impedance_of_a_polycrystal_in_MRayl": 15.6, "Debye_temperature_from_the_elastic_constants_in_K": 474, "least_lattice_thermal_conductivity_at_300_K_by_Cahill's_model_in_W/(m_K)": 1.1, "lattice_thermal_conductivity_at_300_K_by_Slack's_formula_in_W/(m_K)": 18.7}, "structure": {"cell": {"a": 4.658}, "sites": [["Na", "4a", 0, 0, 0], ["F", "4b", 0.5, 0.5, 0.5]], "relaxed_in": "revPBE+D3", "starting_structure": "a measured one from the Crystallography Open Database"}, "notes_on_the_results": {"notes": ["Sound, from the elastic constants by the DFT code's revPBE+D3: in a polycrystal 5.65 km/s lengthwise and 3.38 in shear, from a bulk modulus of 46.3 GPa, a shear modulus of 31.4 GPa and a density of 2.76 g/cm³. Its acoustic impedance is 15.6 MRayl.", "The three waves' speeds in km/s are 6.15, 3.02 and 3.02 along a. Over all directions they range from 3.02 to 6.15.", "Debye temperature: 474 K, from a mean speed of 3.71 km/s, which is over the single crystal's directions and weights the slowest waves most.", "Cahill's model gives 1.10 W/(m K) at 300 K for the conductivity that its lattice would have as a glass, which is roughly the least that it could have.", "Slack's formula gives 19 W/(m K) at 300 K, for 2 atoms in the primitive cell and a Grüneisen parameter of 1.38, which is only guessed from Poisson's ratio, 0.22. No scattering of phonons was calculated."]}, "run_times": {"this_calculation": ["revPBE+D3 relaxation in a fixed cell for the elastic constants, 2 runs (2 atoms, 9×9×9 k-mesh, 1 step): 1 s each on 4 vCPUs (Intel Xeon)."]}}